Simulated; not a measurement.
{"formula": "Fr2NaTlI6", "space_group": "Fm-3m", "property": "refractive index and optical absorption", "method": {"name": "r²SCAN+rVV10 by independent particles, moved to HSE06's gap, without excitons, local fields, phonons or spin–orbit coupling", "program": "dft", "known_error": "In our tests on 54 crystals with direct gaps over 1.2 eV, it missed the refractive index measured below the gap by 3% on average, while Abbe numbers were about a quarter too high, and absorption near the edge was often only half the measured."}, "notes": ["The onsets share the error of HSE06's gap. In our tests on ten halides of Tl or Pb, HSE06 without spin–orbit coupling missed the measured gap by 0.3 eV on average, either way.", "The remaining notes are on the crystal's structure and ground state.", "Nearly all the compounds of Fr from which the hull is built are copies of like elements' compounds, so a missing competing phase is likelier than usual.", "The ground state's two gaps alone don't show whether spin–orbit coupling has inverted the bands."], "caution": "Some of these results are doubtful; see the notes after them.", "structure": {"cell": {"a": 12.094}, "sites": [["Fr", "8c", 0.25, 0.25, 0.25], ["Na", "4a", 0, 0, 0], ["Tl", "4b", 0.5, 0.5, 0.5], ["I", "24e", 0.2542, 0, 0]], "relaxed_in": "r²SCAN+rVV10", "starting_structure": "a guess, made by putting other elements into another crystal's structure, with its cell estimated from like compounds, by learned potentials and a fit to DFT's volumes"}, "values": {"refractive_index_at_long_wavelengths": 2.23, "electronic_permittivity": 4.97, "refractive_index_at_589_nm": 2.0, "abbe_number": null, "onset_of_direct_absorption_at_1_per_μm_eV": 1.0, "onset_above_band_gap_eV": 0.36, "onset_of_direct_absorption_at_10_per_μm_eV": 1.98, "direct_absorption_at_589_nm_per_μm": 11, "efficiency_of_an_ideal_solar_cell_0.5_μm_thick_by_direct_absorption_percent": 15.9}, "ground_state": {"method": "r²SCAN+rVV10", "program": "dft", "energy_above_hull_meV_per_atom": 43, "magnetic_order": "none"}, "notes_on_the_results": {"notes": ["Every transition is moved up by 0.47 eV, which makes the least direct gap 0.64 eV, as in HSE06. That is also its band gap.", "The transition across r²SCAN+rVV10's least direct gap, at Γ, is forbidden or nearly so: its Kane energy 2|p|²/m is under 0.01 eV. The first transition at that point whose mean Kane energy is 1 eV or more lies 0.36 eV higher.", "Direct absorption that is under 1 per μm, but can still matter in a thick piece, begins at the least direct gap of 0.64 eV.", "Up to 8 eV, the mean ε₂, smoothed by 0.1 eV, has peaks of 2.1 at 2.0 eV, 0.60 at 3.1 eV, 3.7 at 3.9 eV and 7.5 at 7.5 eV.", "Light of 589 nm lies above the direct gap, so the index there is the real part of a complex one, which we haven't tested and which can change fast with the wavelength. The index doesn't rise from 656 nm to 486, where it is 2.21 and 1.78, so it has no Abbe number.", "Sunlight (AM1.5G) offers 61.1 mA/cm² above the band gap of 0.64 eV, of which a film 500 nm thick on a mirror, with no reflection at its front, absorbs 47.9. With only the radiative loss of a perfect absorber with that gap, a film's efficiency would be 15.9%. That is as uncertain as the absorption near the edge.", "The shift exceeds the gap that it corrects, so the strength of the absorption near the edge is uncertain. If p, d or f levels of Tl and I form a band edge, spin–orbit coupling mixes them, which can brighten a weak or forbidden transition, though not one that parity forbids.", "Where absorption is strong near so narrow a direct gap, a small error in that gap changes the index greatly, even at long wavelengths. So the index, the permittivity and any birefringence may be far off.", "Spin–orbit coupling, which is left out, narrows the least direct gap by 0.16 eV, and may move the onsets by as much.", "The remaining notes are on the crystal's structure and ground state.", "In r²SCAN+rVV10, a gap as narrow as this crystal's is often half the real one, or less."]}, "run_times": {"this_property": ["HSE06 single point with band energies, 2 runs (10 atoms, 3×3×3 k-mesh): 26 s (bands at 3 k-points) and 31 s (bands at 2 k-points) on 32 vCPUs (Intel Xeon).", "r²SCAN+rVV10 single point with independent-particle optics, 2 runs (10 atoms, 4×4×4 k-mesh): 42 s (1 k-point for the optics, 15 empty bands) and 4.7 min (73 empty bands, k·p interpolation between the k-points) on 4 vCPUs (Intel Xeon).", "Together these used 52 vCPU-minutes."]}}